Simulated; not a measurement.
{"formula": "BaSrPt2", "space_group": "P-6m2", "property": "optical response and colour of a metal", "method": {"name": "r²SCAN", "program": "dft", "known_error": "In our tests on 21 metals, its reflectance near 633 nm missed the measured one by 4 percentage points in the median, but by 19 to 28 in copper, TiN and AuAl₂, and in an earlier test by 38 in VN."}, "notes": ["The spectrum is that of independent particles, without local fields or spin–orbit coupling. The free electrons' damping isn't calculated, but taken as 0.1 eV. The transitions between bands are smeared by 0.1 eV, and their lifetimes, which would smooth peaks and dips, are left out.", "A reflectance is a flat surface's at normal incidence, and the colour is that of its mirror reflection in daylight. They and ε are means over polarisations. The film is free-standing and has that mean ε, and the sunlight is AM1.5G. The sphere is far smaller than the wavelength, and a value for a range is a mean over photon energy. The dip is the lowest clear local minimum from 390 to 750 nm, and its place is only rough.", "The lowest plasmon is taken as the first energy at which ε₁ rises through zero with an ε₂ under 2, or under 5 if that zero is sharp. The strongest peak of energy loss can lie far higher."], "structure": {"cell": {"a": 4.965, "c": 5.442}, "sites": [["Ba", "1a", 0, 0, 0], ["Sr", "1d", "1/3", "2/3", 0.5], ["Pt", "2i", "2/3", "1/3", 0.2519]], "relaxed_in": "r²SCAN", "starting_structure": "a calculated one from the Open Quantum Materials Database"}, "values": {"unscreened_plasma_energy_of_free_electrons_eV": 1.86, "least_unscreened_plasma_energy_over_polarisations_eV": 1.52, "polarisation_of_plasmon_and_onset": "along c", "lowest_plasmon_eV": 7.81, "interband_onset_eV": null, "reflectance_percent": {"450 nm": 37, "550 nm": 29, "633 nm": 30, "650 nm": 31}, "permittivity_at_633_nm": {"ε1": 2.3, "ε2": 5.9}, "dip_in_reflectance": {"wavelength_nm": 570, "reflectance_percent": 28}, "interband_ε2": {"0.5 eV": 73, "0.75 eV": 26, "1 eV": 9.9, "1.25 eV": 7.3, "1.5 eV": 7.3, "2 eV": 5.8, "3 eV": 7.4, "5 eV": 7.8}, "colour_CIELAB": {"L*": 61, "a*": 3, "b*": -9, "C*": 9}, "sunlight_absorbed_by_an_opaque_piece_percent": 58, "daylight_through_a_10_nm_film_percent": 56, "width_of_hyperbolic_range_eV": 0.0, "absorption_of_a_small_sphere_in_water_um2_per_um3": {"400 to 700 nm": 16, "700 to 1350 nm": 8.5}, "mean_interband_ε2_from_800_to_2500_nm": 20}, "ground_state": {"method": "r²SCAN", "program": "dft", "energy_above_hull_meV_per_atom": 16, "magnetic_order": "none"}, "notes_on_the_results": {"notes": ["The free electrons' plasma energy is 1.86 eV (1.5 across c and 2.4 along c). The plasmon is given for light polarised along c, where the crystal conducts best. That polarisation's ε₁ first rises through zero at 2.22 eV, but with an ε₂ of 9.2 that is too damped to count as a plasmon. The lowest zero that is sharp, or has little loss, is the plasmon at 7.81 eV. By axis, the lowest plasmons are: none under 8 eV (a zero at 0.86 eV is too damped) across c and 7.81 eV (a zero at 2.22 eV is too damped) along c.", "Up to 8 eV, the mean ε₂ of the transitions between bands has local peaks of 11 at 4.7 eV and 4.1 at 7.4 eV. For light polarised along c, the ε₂ of the transitions between bands is already over 1 at 0.3 eV, the lowest energy that is looked at, so no onset is given. A clear window, in which it stays under 1 just above the plasmon, is looked for only where the plasmon lies under 5 eV.", "At 633 nm, by axis, ε is 4.2 + 4.9i across c and −1.6 + 8.0i along c. Depending on the polarisation, it reflects 23% across c and 43% along c, a contrast of 20 points.", "Between 0.5 and 5 eV, a small sphere of it in water absorbs with its most prominent peak at 1.77 eV, where its cross-section for each volume is 20 μm² per μm³ and ε is −4.0 + 5.9i for the polarisation that absorbs most. By 5 eV that cross-section has risen further, to 74. The sphere's plasmon needs ε₁ near −3.5 and a small ε₂.", "From 2.34 eV to 4.77 eV, ε₁ is negative for one polarisation and positive for another, and that is the widest of several such stretches. But to count as hyperbolic it has to be larger in size than ε₂ in both, and no such range is 0.05 eV wide. Within that stretch it comes nearest at 4.44 eV, where ε is 6.0 + 10i across c and −2.6 + 5.8i along c.", "The remaining notes are on the crystal's structure and ground state.", "Spin–orbit coupling takes the ground state's density of states at the Fermi level from 0.23 to 0.16 per eV per atom."]}, "run_times": {"this_property": ["r²SCAN single point with independent-particle optics (4 atoms, 648 k-points, 81 bands, k·p interpolation between the k-points): 50 s on 4 vCPUs (AMD EPYC)."]}}